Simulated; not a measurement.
{"material": "amorphous SiO₂/largely crystalline HfO₂ with an oxide layer of 50% Nd and 50% U, at 3.6×10¹⁴ cations/cm²", "family": "thinner and thicker dipole layers between amorphous silica and largely crystalline hafnia", "design": {"dopant": "U", "codopant": "Nd", "share": 50, "cations": 4}, "added_cations_1e14_per_cm2": {"Nd": 1.81, "U": 1.81}, "method": "Learned potentials made this structure. NEP89 quenched the two films, and PET-MAD relaxed them, and then, with every mass set to 25 u, melted the middle of the stack at 5000 K, held it at 3200 K for 4.5 ps, cooled it to 1400 K in 9 ps and then to 100 K, and relaxed it. r²SCAN in our DFT code at 500 eV (PAW, Γ point, dipole correction) then relaxed it for up to 12 steps, towards 0.12 eV/Å. Atoms tagged 0 stayed where the potentials put them, and those tagged 2 moved as one body. The undoped stacks' and crystalline oxides' values were calculated beforehand in our DFT code, with the same PAW files. A threshold shift is the vacuum step of a blank, which is the same stack with a layer of HfO₂, less this stack's. The learned potential is poor for open 4f shells, so it melted La in place of Nd, and only the DFT relaxation tells the two apart. There Nd is trivalent, with its 4f electrons held in the core, so their levels are left out of the gap. The blank's layer has as many cations as this one. What HSE06 adds to the blank is taken from a blank with eight. No cell was tested for whether bonds still join the silica to the hafnia.", "check_against_measurements": "At this dose the method failed its check. With La, Al and Y, mean shifts from the blank were 0.165 V off, where predicting no shift gives 0.166, though the three came out in the measured order. From the stack with no layer, which wasn't the check's zero, they were 0.05 V off. The measured values were interpolated or scaled from other doses, and the other elements and quantities are unchecked at this one. No measured shift was compared for Nd. No measured shift was compared for U.", "limits": "There is no silicon channel, gate metal or fixed charge, and the layer was put at the interface by hand. The potentials have no explicit long-range electrostatics. PET-MAD's energies favour large dipoles more than r²SCAN's do, so it probably exaggerates differences between layers. The slab's free faces can set its gap. The melt's height is fixed by an assumed volume for each oxide, which the added thickness mostly repeats.", "note": "This is one small glass. Its step scatters from glass to glass by 0.6 to 1.2 V, depending on the layer, so only the mean of many is a prediction. A state's shares are as our DFT code divides it among the atoms, and another division would give other shares.", "caution": "Some of these results are doubtful; see the notes after them.", "zero_of_the_shifts": "The blank only adds HfO₂ to HfO₂, which should shift nothing, yet its vacuum step lies 0.21 ± 0.05 V from that of the stack with no layer, for an unknown cause. So the zero of these shifts is unsure by about that much, and those from the blank were mostly more negative than the measured ones.", "threshold_shift_of_all_cells_V": {"mean": -0.228, "standard_error": 0.063, "cells": 125, "mean_from_the_stack_with_no_layer": -0.016}, "r2SCAN": {"vacuum_step_hafnia_less_silica_eV": -1.141, "slab_gap_eV": 1.8, "highest_filled_state_shares": {"O": 0.96, "Si": 0.0, "Hf": 0.04, "U": 0.0, "Nd": 0.0}, "lowest_empty_state_shares": {"O": 0.09, "Si": 0.0, "Hf": 0.0, "U": 0.91, "Nd": 0.0}, "threshold_shift_V": -0.214, "largest_force_left_eV_per_angstrom": 0.08, "dopants": {"Nd": {"effective_coordination_number": 6.03, "oxygen_bond_angstrom": 2.449, "share_of_its_oxygens_on_Si": 0.33, "share_of_its_oxygens_on_Hf": 0.75}, "U": {"effective_coordination_number": 4.77, "oxygen_bond_angstrom": 2.039, "share_of_its_oxygens_on_Si": 0.45, "share_of_its_oxygens_on_Hf": 0.55}}, "Si_O_Si_bridges": 42, "oxygens_on_one_Si": 12, "O_O_bonds": 0}, "structure_from_the_learned_potentials": {"cell_angstrom": [10.5, 10.5, 28.0], "elements": "O O O O O O Si Si O Si Si O Si Si O O O Si O O O O O Si O Si O O O O O O Si O O Si Si Si O Si O O O O Si O O O Si O O Si Si Si O Si O O O Si O Si O O O Si O O O Si O O O Hf O Hf O O Hf O O O O O Hf Hf O O O O O O Hf O Hf O O O O Hf O O O O O O Hf Hf Hf Hf O O Hf O O O Hf Hf O O O Hf O O O Hf Hf Hf O Hf O O O Hf Hf O O Hf O O O O O Hf O O O U Nd O Nd O O U O O O", "tags": "0100101101011100000011111000011001011101100101010000111000100011111111112112211222121222121121121111222111121211222221222121222221211211121121111111111111111", "positions_angstrom": [[6.141, 8.973, 7.323], [7.478, 2.37, 13.104], [9.391, 1.949, 9.083], [10.166, 5.298, 6.277], [0.914, 7.833, 9.968], [6.963, 2.756, 8.436], [8.325, 3.2, 9.169], [0.366, 9.495, 13.783], [1.742, 6.793, 5.505], [4.21, 8.769, 10.532], [8.683, 5.002, 6.883], [8.656, 0.763, 11.172], [6.206, 2.967, 14.011], [2.998, 0.772, 11.673], [5.403, 3.307, 6.478], [3.148, 7.397, 7.682], [1.824, 9.548, 8.006], [3.17, 6.574, 6.277], [3.683, 3.306, 8.456], [4.172, 9.455, 9.072], [3.028, 9.696, 11.254], [5.4, 1.781, 14.722], [5.471, 9.013, 11.482], [3.408, 3.301, 10.056], [1.98, 9.421, 14.104], [0.199, 6.823, 6.028], [8.494, 9.266, 6.599], [4.538, 7.1, 5.549], [6.724, 8.22, 5.028], [3.792, 1.836, 10.703], [1.595, 3.879, 12.954], [7.877, 6.436, 6.662], [0.592, 8.653, 8.593], [1.46, 1.343, 11.747], [10.077, 9.801, 9.077], [9.012, 0.434, 9.584], [0.2, 7.496, 11.392], [5.968, 8.423, 12.924], [7.638, 0.006, 8.837], [7.824, 6.481, 11.759], [5.784, 9.574, 13.999], [3.407, 5.007, 6.529], [8.854, 4.558, 8.457], [1.15, 6.425, 12.179], [5.357, 8.448, 5.966], [9.246, 6.853, 11.032], [4.016, 9.436, 6.308], [5.334, 0.414, 17.396], [8.147, 7.855, 5.817], [7.968, 3.675, 6.198], [6.979, 1.038, 6.49], [7.304, 10.127, 7.311], [1.047, 2.922, 11.748], [5.156, 5.799, 9.983], [2.904, 10.042, 16.448], [4.506, 4.257, 7.444], [0.11, 7.644, 7.429], [5.345, 5.358, 8.358], [4.228, 7.14, 10.26], [3.329, 9.028, 7.757], [9.567, 7.525, 5.049], [6.842, 2.643, 6.826], [7.862, 3.324, 10.706], [1.81, 3.521, 10.422], [2.833, 5.847, 14.237], [8.468, 2.29, 11.806], [4.313, 4.546, 10.619], [4.98, 5.851, 16.473], [6.623, 6.058, 10.691], [1.481, 5.424, 13.427], [0.031, 8.843, 12.333], [9.956, 2.917, 12.018], [0.028, 3.401, 22.97], [8.548, 8.536, 16.159], [7.068, 9.946, 19.356], [0.027, 10.091, 21.445], [5.277, 8.973, 21.158], [6.708, 7.188, 18.64], [5.23, 5.655, 18.458], [5.276, 6.251, 20.958], [5.278, 3.721, 21.148], [7.025, 3.402, 22.968], [5.301, 3.468, 17.876], [8.777, 8.976, 21.152], [5.611, 8.914, 18.412], [7.027, 4.84, 21.438], [0.029, 6.207, 22.91], [0.025, 0.958, 22.922], [7.087, 4.802, 19.236], [1.776, 8.971, 21.153], [9.399, 2.385, 17.879], [3.438, 5.035, 19.321], [1.776, 7.499, 22.542], [3.765, 10.147, 19.299], [6.338, 0.196, 15.539], [8.778, 3.726, 21.156], [2.536, 2.745, 15.503], [10.289, 8.541, 14.988], [8.045, 6.753, 15.133], [8.712, 0.759, 18.897], [5.284, 1.0, 20.961], [8.777, 6.254, 20.956], [3.524, 8.647, 22.972], [8.234, 10.255, 14.932], [0.336, 5.721, 14.548], [6.56, 8.871, 16.608], [4.892, 1.662, 18.85], [1.777, 2.252, 22.547], [8.696, 6.133, 18.782], [5.276, 7.5, 22.545], [8.584, 4.902, 17.108], [9.58, 3.242, 15.075], [0.029, 4.838, 21.439], [3.527, 6.205, 22.914], [1.781, 6.248, 20.956], [0.025, 8.648, 22.969], [3.527, 10.085, 21.444], [4.8, 5.534, 14.533], [7.026, 6.208, 22.913], [7.027, 8.649, 22.971], [8.778, 1.006, 20.961], [9.458, 1.193, 15.843], [1.779, 3.719, 21.152], [0.134, 0.574, 14.181], [3.528, 3.399, 22.969], [3.528, 4.837, 21.439], [8.776, 7.504, 22.54], [5.278, 2.254, 22.543], [3.529, 0.957, 22.913], [7.326, 3.304, 17.565], [1.773, 0.999, 20.964], [0.014, 5.19, 19.297], [7.45, 7.851, 12.556], [7.027, 10.092, 21.446], [2.187, 6.728, 18.951], [0.109, 0.022, 19.362], [4.075, 7.447, 18.56], [8.777, 2.253, 22.547], [9.106, 10.208, 17.243], [2.873, 1.953, 18.47], [7.031, 0.959, 22.921], [5.172, 3.988, 13.319], [1.803, 5.803, 17.269], [1.913, 0.015, 18.369], [9.412, 7.508, 17.61], [7.524, 1.762, 16.266], [3.474, 0.959, 13.214], [2.48, 0.931, 15.033], [1.277, 3.526, 17.816], [1.611, 8.474, 18.126], [1.868, 7.675, 15.87], [6.809, 4.046, 15.169], [7.026, 1.998, 19.04], [8.8, 5.017, 14.886], [8.164, 5.31, 12.847], [0.925, 1.106, 16.734], [5.186, 7.103, 13.482]]}, "structure_after_r2SCAN": {"cell_angstrom": [10.5, 10.5, 28.0], "elements": "O O O O O O Si Si O Si Si O Si Si O O O Si O O O O O Si O Si O O O O O O Si O O Si Si Si O Si O O O O Si O O O Si O O Si Si Si O Si O O O Si O Si O O O Si O O O Si O O O Hf O Hf O O Hf O O O O O Hf Hf O O O O O O Hf O Hf O O O O Hf O O O O O O Hf Hf Hf Hf O O Hf O O O Hf Hf O O O Hf O O O Hf Hf Hf O Hf O O O Hf Hf O O Hf O O O O O Hf O O O U Nd O Nd O O U O O O", "tags": "0100101101011100000011111000011001011101100101010000111000100011111111112112211222121222121121121111222111121211222221222121222221211211121121111111111111111", "positions_angstrom": [[6.141, 8.973, 7.323], [7.633, 2.188, 13.122], [9.391, 1.949, 9.083], [10.166, 5.298, 6.277], [1.003, 7.741, 9.872], [6.963, 2.756, 8.436], [8.328, 3.193, 9.172], [0.797, 9.173, 13.689], [1.742, 6.793, 5.505], [4.329, 8.701, 10.496], [8.683, 5.002, 6.883], [8.723, 0.69, 11.161], [6.429, 2.694, 14.16], [3.1, 0.69, 11.593], [5.403, 3.307, 6.478], [3.148, 7.397, 7.682], [1.824, 9.548, 8.006], [3.17, 6.574, 6.277], [3.683, 3.306, 8.456], [4.172, 9.455, 9.072], [3.175, 9.595, 11.279], [5.63, 1.473, 14.839], [5.666, 8.91, 11.356], [3.478, 3.25, 10.052], [2.362, 8.987, 14.154], [0.199, 6.823, 6.028], [8.494, 9.266, 6.599], [4.538, 7.1, 5.549], [6.724, 8.22, 5.028], [3.887, 1.769, 10.64], [1.793, 3.688, 12.905], [7.877, 6.436, 6.662], [0.592, 8.653, 8.593], [1.552, 1.211, 11.623], [10.077, 9.801, 9.077], [9.021, 0.424, 9.568], [0.384, 7.296, 11.301], [6.159, 8.28, 12.785], [7.638, 0.006, 8.837], [7.979, 6.305, 11.705], [5.981, 9.417, 13.876], [3.407, 5.007, 6.529], [8.854, 4.558, 8.457], [1.351, 6.196, 12.039], [5.357, 8.448, 5.966], [9.421, 6.65, 10.998], [4.016, 9.436, 6.308], [5.958, 0.017, 17.393], [8.147, 7.855, 5.817], [7.968, 3.675, 6.198], [6.979, 1.038, 6.49], [7.304, 10.127, 7.311], [1.154, 2.786, 11.699], [5.234, 5.734, 9.99], [3.607, 9.728, 16.368], [4.506, 4.257, 7.444], [0.11, 7.644, 7.429], [5.345, 5.358, 8.358], [4.312, 7.076, 10.247], [3.329, 9.028, 7.757], [9.567, 7.525, 5.049], [6.842, 2.643, 6.826], [7.904, 3.253, 10.726], [1.878, 3.446, 10.385], [3.017, 5.722, 14.159], [8.562, 2.207, 11.786], [4.408, 4.469, 10.645], [5.447, 5.511, 16.35], [6.731, 5.951, 10.655], [1.708, 5.247, 13.312], [0.364, 8.646, 12.226], [10.064, 2.831, 11.974], [0.699, 2.882, 22.797], [8.914, 8.11, 16.004], [7.744, 9.451, 19.193], [0.697, 9.572, 21.272], [5.948, 8.454, 20.985], [7.417, 6.774, 18.371], [5.89, 5.236, 18.311], [5.947, 5.732, 20.786], [5.948, 3.203, 20.976], [7.696, 2.883, 22.795], [5.935, 3.075, 17.794], [9.447, 8.458, 20.979], [6.186, 8.507, 18.303], [7.698, 4.321, 21.266], [0.7, 5.688, 22.737], [0.695, 0.439, 22.749], [7.786, 4.381, 19.066], [2.447, 8.453, 20.98], [9.985, 1.913, 17.65], [4.107, 4.563, 19.152], [2.447, 6.98, 22.369], [4.401, 9.676, 19.172], [6.734, -0.163, 15.458], [9.448, 3.208, 20.983], [2.77, 2.42, 15.431], [10.552, 8.193, 14.764], [8.357, 6.308, 15.073], [9.32, 0.284, 18.745], [5.955, 0.482, 20.788], [9.448, 5.735, 20.783], [4.195, 8.129, 22.799], [8.604, 9.847, 14.808], [0.561, 5.484, 14.452], [6.938, 8.472, 16.408], [5.515, 1.301, 18.775], [2.448, 1.734, 22.374], [9.369, 5.711, 18.568], [5.947, 6.982, 22.372], [9.219, 4.466, 16.923], [9.955, 2.841, 14.879], [0.7, 4.319, 21.266], [4.198, 5.686, 22.741], [2.452, 5.73, 20.783], [0.696, 8.13, 22.796], [4.198, 9.567, 21.271], [4.978, 5.445, 14.462], [7.697, 5.689, 22.74], [7.698, 8.131, 22.798], [9.449, 0.487, 20.788], [9.907, 0.772, 15.703], [2.45, 3.2, 20.979], [0.61, 0.25, 14.088], [4.199, 2.88, 22.796], [4.199, 4.318, 21.266], [9.447, 6.985, 22.368], [5.949, 1.735, 22.37], [4.2, 0.438, 22.74], [7.954, 2.877, 17.448], [2.444, 0.48, 20.791], [0.64, 4.694, 19.109], [7.65, 7.702, 12.478], [7.698, 9.573, 21.273], [2.875, 6.242, 18.796], [0.712, -0.482, 19.193], [4.755, 7.001, 18.525], [9.448, 1.734, 22.374], [9.607, 9.735, 17.07], [3.471, 1.52, 18.303], [7.702, 0.44, 22.748], [5.423, 3.782, 13.534], [2.393, 5.336, 17.132], [2.547, -0.42, 18.301], [10.121, 7.015, 17.24], [7.997, 1.335, 16.135], [3.594, 0.888, 13.123], [2.975, 0.556, 15.056], [1.849, 3.073, 17.626], [2.276, 8.017, 18.016], [1.827, 7.215, 15.889], [7.266, 3.597, 15.292], [7.662, 1.553, 18.923], [9.111, 4.587, 14.714], [8.28, 5.097, 12.765], [1.471, 0.565, 16.656], [5.38, 6.946, 13.308]]}, "notes_on_the_results": {"known_limit": "Where our DFT code holds a lanthanide's 4f shell in the core, it uses pslibrary's PAW files with an added f projector. That projector was set by agreement with VASP, so a repeat in VASP isn't wholly independent. "}, "run_times": ["melt and quench of 2 cells with the learned potential PET-MAD, 64 runs (157 atoms): 1,991 to 5,179 s each on 4 vCPUs (AMD EPYC, Intel Xeon).", "r²SCAN relaxation in our DFT code, 126 runs (157 atoms): 367 to 2,082 s each on 16 vCPUs (AMD EPYC, Intel Xeon).", "HSE06 single point in our DFT code, 4 runs (157 atoms): 545 to 947 s each on 16 vCPUs (AMD EPYC)."]}